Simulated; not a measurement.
{"formula": "Li4MnSnW2O12", "space_group": "P1", "property": "band gap", "method": {"name": "HSE06, without phonons or spin–orbit coupling, but for the values that name the coupling", "program": "dft", "known_error": "In our tests on 44 magnetic insulators of 3d metals, HSE06 missed the measured gap, mostly an edge of absorption, by 0.7 eV on average, and was usually too wide."}, "notes": ["Whether the gap is direct is left open, since the calculated cell is nearly 2 copies of a smaller one, whose bands it folds together.", "Excitations within a partly filled d shell can absorb light far below this gap.", "That is with the moments along c, and is only an estimate, since a magnet's band edges may be other states in the two methods.", "The remaining notes are on the crystal's structure and ground state.", "r²SCAN+U can choose the wrong magnetic order, or give one to a crystal that really has none."], "caution": "The crystal's structure or ground state is in some doubt; see the notes after the results.", "structure": {"cell": {"a": 5.047, "b": 5.349, "c": 7.396, "alpha": 94.67, "beta": 90.07, "gamma": 90.02}, "sites": [["Li", "1a", 0, 0, 0], ["Li", "1a", 0.0018, 0.0133, 0.4663], ["Li", "1a", 0.4921, 0.5086, 0.4733], ["Li", "1a", 0.4925, 0.5325, 0.9883], ["Mn", "1a", 0.4923, 0.9485, 0.2596], ["Sn", "1a", 0.9969, 0.4416, 0.7677], ["W", "1a", 0.5035, 0.9429, 0.76], ["W", "1a", 0.9908, 0.4461, 0.2667], ["O", "1a", 0.1235, 0.4112, 0.0303], ["O", "1a", 0.1791, 0.0973, 0.7145], ["O", "1a", 0.1968, 0.7279, 0.3346], ["O", "1a", 0.2926, 0.2267, 0.3366], ["O", "1a", 0.337, 0.6169, 0.7157], ["O", "1a", 0.3725, 0.9148, 0.0264], ["O", "1a", 0.619, 0.9308, 0.5245], ["O", "1a", 0.6708, 0.2409, 0.8448], ["O", "1a", 0.6891, 0.6248, 0.2164], ["O", "1a", 0.7995, 0.1206, 0.2157], ["O", "1a", 0.8011, 0.7578, 0.8468], ["O", "1a", 0.8678, 0.4203, 0.5107]], "relaxed_in": "r²SCAN+U (U = 1.7 eV on Mn and 3 eV on W)", "starting_structure": "a calculated one from the Materials Project"}, "values": {"band_gap_eV": 2.8, "gap_type": null, "least_direct_gap_eV": null, "band_gap_with_spin_orbit_eV": 2.8, "sizes_of_the_largest_moments_within_atomic_spheres_μB": {"Mn": 2.55}}, "ground_state": {"method": "r²SCAN+U", "program": "dft", "energy_above_hull_meV_per_atom": 59, "band_gap_eV": 1.73, "band_gap_with_spin_orbit_eV": 1.73, "magnetic_order": "ferromagnetic", "kind_of_order_is_decided_in_this_method": false}, "notes_on_the_results": {"notes": ["Spin–orbit coupling doesn't change the gap in r²SCAN+U on this structure, and so is taken not to change HSE06's.", "The remaining notes are on the crystal's structure and ground state.", "The magnetic order is undecided, since the lowest states are too close to rank with confidence.", "The gap depends on the order: in r²SCAN+U and on the same k-points, another state, with opposed spins and no net moment, has a gap that is 0.17 eV wider."]}, "run_times": {"this_property": ["HSE06 single point (20 atoms, 32 k-points, spin-polarised): 53 s on 16 vCPUs (Intel Xeon)."]}}